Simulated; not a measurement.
{"material": "amorphous Ge₃₉Sn₈Te₅₃", "nominal_atomic_percent": {"Ge": 39.0, "Sn": 8.0, "Te": 53.0}, "how_its_cells_were_made": "A learned potential (a NEP) cooled 6 melts of about 100 atoms (starting temperature 1200 K) at 0.7 to 2.1 K/ps, under 0.3 GPa, and another, PET-MAD, annealed them. VASP, in r²SCAN+rVV10 without spin, then relaxed each glass's atoms and volume at 0 K. The melts were cooled under a load, which was chosen to bring six trial glasses near their measured densities. So fast a quench leaves more disorder than a real glass has, and the composition may really crystallise or unmix.", "cell": "Number 4 of 6. One cell's values scatter about the glass's.", "atoms_in_the_cell": {"Ge": 39, "Sn": 8, "Te": 53}, "structure": {"method": "A learned potential's quench, last relaxed in r²SCAN+rVV10 by our DFT code.", "cubic_cell_side_angstrom": 14.562, "positions_angstrom": {"Ge": [[3.99, 8.26, 5.61], [6.88, 5.13, 4.64], [11.09, 10.27, 3.19], [14.31, 2.68, 12.27], [6.82, 9.44, 3.55], [7.02, 6.09, 13.65], [9.38, 13.26, 4.55], [4.54, 0.35, 2.41], [10.76, 11.58, 10.98], [7.88, 8.03, 10.75], [12.41, 5.68, 10.82], [2.63, 3.43, 9.24], [12.84, 3.58, 1.84], [6.59, 3.66, 2.27], [12.78, 11.37, 7.91], [7.44, 1.47, 6.46], [11.0, 9.34, 9.97], [9.37, 9.74, 14.06], [6.6, 4.32, 8.78], [4.41, 11.11, 11.61], [3.06, 9.52, 2.05], [5.02, 2.3, 13.81], [8.38, 12.23, 10.68], [13.59, 6.94, 3.95], [1.74, 6.38, 12.14], [9.04, 7.07, 1.91], [13.31, 5.54, 0.1], [1.38, 9.99, 13.4], [10.93, 13.07, 0.38], [11.24, 0.85, 14.02], [5.53, 7.24, 11.49], [8.77, 11.15, 3.41], [2.08, 13.59, 13.6], [7.56, 12.37, 8.25], [3.88, 6.69, 7.63], [11.01, 4.69, 9.03], [12.75, 7.74, 9.1], [13.72, 3.65, 5.55], [3.95, 11.83, 4.84]], "Sn": [[2.23, 4.93, 2.94], [3.43, 0.35, 6.02], [0.42, 0.47, 8.81], [1.82, 8.65, 10.2], [11.17, 14.55, 7.38], [10.53, 1.38, 11.12], [5.34, 0.49, 11.37], [11.67, 0.3, 4.13]], "Te": [[3.73, 8.91, 13.73], [6.58, 6.45, 7.22], [6.87, 14.01, 4.91], [0.41, 7.24, 1.8], [14.18, 12.85, 6.16], [11.38, 6.49, 7.19], [1.97, 12.74, 7.7], [12.35, 13.44, 9.99], [8.75, 4.2, 10.34], [1.45, 2.37, 6.83], [4.53, 7.05, 3.33], [7.21, 10.35, 12.09], [8.52, 12.1, 0.95], [10.65, 1.91, 1.89], [8.55, 0.42, 8.62], [7.08, 8.32, 0.68], [11.7, 5.1, 3.75], [8.96, 3.3, 5.52], [8.11, 14.23, 12.33], [2.22, 13.81, 3.68], [2.2, 1.37, 10.98], [1.09, 4.36, 14.0], [5.06, 11.35, 2.39], [2.03, 9.86, 4.78], [7.02, 1.43, 0.81], [0.1, 2.37, 3.3], [1.55, 11.42, 11.21], [4.61, 8.81, 9.23], [11.89, 11.2, 13.3], [10.27, 11.63, 6.56], [8.78, 9.14, 8.55], [5.03, 12.84, 9.44], [6.05, 9.93, 6.06], [0.13, 9.04, 7.87], [4.99, 4.7, 10.81], [13.85, 0.81, 14.22], [4.5, 2.69, 3.86], [4.73, 13.03, 13.49], [11.24, 8.45, 1.25], [12.31, 2.5, 8.65], [1.22, 11.57, 0.9], [0.86, 5.86, 5.54], [2.79, 1.28, 0.55], [8.7, 7.19, 4.49], [11.78, 3.88, 12.7], [9.11, 4.94, 0.46], [14.18, 8.1, 12.59], [5.32, 2.24, 7.83], [0.51, 5.22, 9.94], [4.91, 4.84, 0.37], [12.52, 9.12, 5.06], [10.29, 7.67, 11.99], [12.5, 12.5, 2.45]]}}, "density": {"method": "The volume that VASP's r²SCAN+rVV10 gave after the learned potential's quench.", "known_error": "It was about 4% under the measured density in 32 chalcogenide glasses and films.", "g_per_cm3": 5.67}, "thermal_conductivity": {"method": "Calculated by the harmonic theory of Allen and Feldman, in r²SCAN+rVV10 without spin, by our plane-wave PAW DFT code. That relaxed the cell's atoms again at its volume, to 0.003 eV/Å, and found its force constants by perturbation theory, at 300 eV and Γ. They were interpolated to 4×4×4 wavevectors. The long-ranged forces of the Born charges are left out in this cell, where the filled and empty levels at that k-point, which may be a defect's, lie within 0.5 eV, and the levels there are smeared by 0.05 eV. A mode's diffusivity sums its couplings to the others by the heat flux, and we gave that sum's delta function a Gaussian's standard deviation of 0.3 meV, which is four spacings of the lower half of the modes. The modes have Bose–Einstein statistics, and the structure is frozen at every temperature. Anharmonicity, the long free paths of sound waves, any electrons' heat and a film's interfaces are left out.", "known_error": "It usually reads low, and it failed its check on changes. For about 35 chalcogenide glasses and films at room temperature, it gave a median of about 0.75 of the measured value, and 0.6 to 1.15 for eight in ten. Most bulk selenides read about 0.7, as did Ge₂Sb₂Te₅, the best-measured film, while one laboratory's films and two Te-rich glasses mostly read high. It followed the changes among bulk Ge–Ga–Se glasses, but among like tellurides it did worse than assuming none. Other temperatures are unchecked, and many such glasses soften or crystallise below 600 K.", "at_300_k_w_per_m_k": 0.166, "along_x_y_and_z_at_300_k_w_per_m_k": [0.161, 0.177, 0.161], "by_temperature_w_per_m_k": {"100 K": 0.156, "150 K": 0.162, "200 K": 0.165, "250 K": 0.166, "300 K": 0.166, "400 K": 0.167, "500 K": 0.167, "600 K": 0.168}}, "notes_on_the_results": {"remarks": ["4 of the 6 melts showed Bragg peaks at first, and ended amorphous only when cooled again, faster."]}, "run_times": ["r²SCAN+rVV10 relaxation, perturbation theory and Allen–Feldman sums in our DFT code (100 atoms): 1,015 s on 16 vCPUs (AMD EPYC)."]}